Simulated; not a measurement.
{"material": "La on BAs(110)", "family": "semiconductors under one contact", "design": {"semiconductor": "BAs", "face": "(110)", "contact": "La"}, "name": "La on BAs(110)", "semiconductor": "BAs", "semiconductor_face": "(110)", "contact": "La", "contact_structure": "fcc", "contact_space_group": "Fm-3m", "spin": "none, so any magnetic order is left out", "terminating_element": null, "segregated_element": null, "method": "Periodic cells of alternating semiconductor and contact, each with two interfaces and its own orientation of the contact, which takes the strain. The learned potential PET-MAD chose each cell's endings and arrangement. Our DFT code then relaxed all but the semiconductor's middle in r²SCAN (PAW, 480 eV). A barrier joins r²SCAN's Fermi level to the bulk's HSE06 band edges through the electrostatic potential in that middle, with spin–orbit coupling in the valence edge. It and the interface energy are means of the cell's two interfaces. The interface energy is against the bulk semiconductor and the strained contact, whose strain energy is the learned potential's, at the chemical potentials given, which are in the middle of any range that is left free, and against the pure element for any added atoms. That with no reservoir has each cell at the potentials that favour it least, of those that the two crystals allow. A relaxation has settled once its forces are under 0.12 eV/Å and the next step promises under 0.03 eV, or once they are under 0.35 eV/Å and two steps have gained under 0.03 eV.", "check_against_measurements": {"summary": "The calculated electron barriers were compared with 84 published values, for cleanly laid metals and a few silicides on 16 semiconductors, and their difference between two semiconductors under one contact was 0.42 eV off (root mean square), or 0.38 eV without two partly finished cases. Diamond, SiC, GaN and ZnO were then set aside, as their barriers had been 0.6 to 1.2 eV off in separate checks of changing the contact, and on the other eleven it was 0.30 eV off, against 0.58 eV for predicting none, with barriers that were 0.16 eV too low on average, and nearly 0.4 eV on ZnS, ZnTe and CdTe. The difference between two contacts on one III–V crystal was worse than predicting none, and so was that between two nitrides or other such compounds on Si or Ge. On Ge, counting a later comparison, six of the seven contacts that were calculated under 0.35 eV measure 0.49 to 0.60. The ordered alloys, InAs, GaSb, AlSb, AlP, BP, BAs, BeTe, CdSe, the polar faces of CdS, compound contacts on any of these but Si and Ge, hole barriers, interface energies and the effect of changing the face are unchecked.", "properties": {"electron barrier": {"bar": "missed, with an error in a change of 0.42 eV, against a bar of 0.40 and 1.50 for predicting no change, once two partly finished cases are counted", "least_change_taken_as_resolved": "0.45 eV"}}, "failed": {"a barrier's change between two contacts on one III–V crystal": "an error in a change of 0.22 eV, against a bar of 0.40 and 0.17 for predicting no change", "a barrier's change between two nitrides or other such compounds on Si or Ge": "an error in a change of 0.36 eV, against a bar of 0.40 and 0.26 for predicting no change"}}, "notes": ["arsenic's chemical potential is against its layers as r²SCAN relaxed them, which lie much further apart than in grey arsenic", "every interface is clean and at 0 K; the search lets the outer 3 to 4 Å of each crystal mix, which for a reactive metal can take up most or all of the contact, as that may be only 11 Å thick", "the search is short and can miss the lowest arrangement, and the barriers have no image lowering or band bending", "the k-mesh is shifted to leave out the zone's centre, so states at a band's very edge aren't sampled; a negative barrier means that the Fermi level lies in the band, and its size is rough", "VASP supplied the band edges' small steps from the k-mesh to the true extrema, and the spin–orbit shift"], "caution": "Some of these results are doubtful; see the notes after them.", "electron_barrier_eV": 1.44, "hole_barrier_eV": 0.32, "hse06_band_gap_eV": 1.76, "interface_energy_J_per_m2": -2.73, "interface_energy_with_no_reservoir_J_per_m2": -2.62, "values_are": "means over the cells", "cells_without_a_result": 0, "barrier_standard_error_eV": 0.14, "barrier_standard_error_is": "from the 0.14 eV by which such a contact's cells usually scatter", "chemical_potentials_against_the_elements_eV": {"B": -0.1, "As": -0.1, "La": 0.0}, "cells": [{"contact_face": "(111)", "contact_strains_percent": [4.6, 2.5], "area_angstrom2": 64.8, "formula": "As53B45La25", "electron_barrier_eV": 1.44, "hole_barrier_eV": 0.32, "interface_energy_J_per_m2": -2.73, "rough_electron_barriers_at_the_semiconductors_upper_and_lower_faces_from_the_field_in_its_middle_eV": [1.57, 1.31], "k_mesh": [4, 4, 1], "largest_force_eV_per_angstrom": 0.063, "relaxation_settled": true, "thickest_mixed_layer_angstrom": 6.4, "contact_atoms": 25, "contact_atoms_over_3.6_angstrom_from_the_semiconductors": 0, "structure_from_the_learned_potential": {"lattice_angstrom": [[-6.769, 0.0, 0.0], [-3.384, -9.573, 0.0], [-2.816, 1.795, 35.579]], "species": ["As", "La", "La", "La", "La", "La", "As", "As", "As", "La", "La", "La", "La", "La", "As", "B", "As", "B", "As", "B", "As", "B", "As", "B", "As", "B", "As", "As", "B", "B", "B", "As", "B", "As", "B", "As", "B", "As", "B", "As", "B", "As", "B", "As", "B", "As", "B", "As", "B", "As", "B", "As", "B", "As", "B", "As", "B", "As", "B", "As", "B", "As", "B", "As", "B", "As", "B", "As", "B", "As", "B", "As", "B", "As", "B", "As", "B", "As", "B", "As", "B", "As", "B", "As", "B", "As", "B", "B", "B", "As", "As", "B", "As", "As", "As", "B", "As", "As", "B", "B", "B", "As", "La", "As", "As", "La", "La", "La", "B", "As", "As", "La", "La", "La", "La", "La", "La", "As", "La", "La", "La", "La", "La"], "cartesian_positions_angstrom": [[-5.165, -9.15, -16.487], [-4.751, -3.447, -14.428], [-7.819, -8.896, -14.876], [-1.737, -1.483, -14.068], [-7.609, -5.611, -13.568], [-4.166, -7.095, -14.468], [-5.789, -1.123, -12.989], [-2.746, -3.783, -12.159], [-6.194, -8.169, -12.372], [-3.498, -8.794, -11.094], [-4.87, -5.578, -10.747], [-6.921, -2.763, -10.793], [-3.59, -1.206, -10.668], [-8.281, -6.058, -9.956], [-5.102, -8.373, -8.552], [-6.704, -4.586, -8.497], [-8.502, -8.588, -8.499], [-0.062, -0.16, -8.49], [-4.991, -3.432, -8.498], [-3.393, -4.748, -8.462], [-1.773, -3.43, -8.436], [-6.749, -9.569, -8.286], [-6.754, -5.94, -6.873], [-8.469, -7.166, -6.845], [-3.39, -5.967, -6.821], [-5.065, -7.172, -6.813], [-6.786, -1.213, -6.76], [-3.362, -1.187, -6.688], [-5.059, -2.355, -6.715], [-1.694, -2.392, -6.664], [-6.775, -4.796, -5.09], [-8.457, -8.352, -5.1], [-3.382, -4.802, -5.074], [-5.074, -8.349, -5.089], [-3.379, 0.034, -5.037], [-5.075, -3.601, -5.076], [-6.769, 0.019, -5.084], [-1.695, -3.613, -5.046], [-5.077, -2.393, -3.384], [-6.769, -5.983, -3.384], [-1.692, -2.393, -3.384], [-3.384, -5.983, -3.384], [-5.077, -7.18, -3.384], [-3.384, -1.197, -3.384], [-8.461, -7.18, -3.384], [-6.769, -1.197, -3.384], [-3.384, 0.0, -1.692], [-5.077, -3.59, -1.692], [-6.769, 0.0, -1.692], [-1.692, -3.59, -1.692], [-3.384, -4.786, -1.692], [-5.077, -8.376, -1.692], [-6.769, -4.786, -1.692], [-8.461, -8.376, -1.692], [-5.077, -7.18, 0.0], [-3.384, -1.197, 0.0], [-8.461, -7.18, 0.0], [-6.769, -1.197, 0.0], [-1.692, -2.393, 0.0], [-3.384, -5.983, 0.0], [-5.077, -2.393, 0.0], [-6.769, -5.983, 0.0], [-3.384, -4.786, 1.692], [-5.077, -8.376, 1.692], [-6.769, -4.786, 1.692], [-8.461, -8.376, 1.692], [-6.769, 0.0, 1.692], [-1.692, -3.59, 1.692], [-3.384, 0.0, 1.692], [-5.077, -3.59, 1.692], [-1.692, -2.393, 3.384], [-3.384, -5.983, 3.384], [-5.077, -2.393, 3.384], [-6.769, -5.983, 3.384], [-8.461, -7.18, 3.384], [-6.769, -1.197, 3.384], [-5.077, -7.18, 3.384], [-3.384, -1.197, 3.384], [-6.791, 0.004, 5.106], [-1.679, -3.589, 5.1], [-3.389, -0.002, 5.072], [-5.08, -3.588, 5.048], [-6.768, -4.792, 5.094], [-8.473, -8.38, 5.066], [-3.377, -4.778, 5.071], [-5.092, -8.368, 5.066], [-5.101, -2.367, 6.687], [-8.445, -7.17, 6.742], [-5.093, -7.165, 6.744], [-3.372, -1.233, 6.758], [-6.788, -5.973, 6.812], [-1.701, -2.415, 6.811], [-3.397, -5.982, 6.786], [-6.778, -1.209, 6.82], [-5.187, -3.535, 8.318], [-3.512, -4.685, 8.38], [-8.315, -8.428, 8.38], [-5.021, -8.381, 8.406], [-3.302, -0.072, 8.39], [-10.058, -9.518, 8.481], [-6.849, -4.776, 8.534], [-1.808, -3.544, 8.609], [-3.034, -6.65, 10.179], [-6.592, -5.614, 10.478], [-6.814, -0.28, 10.641], [-6.566, -8.843, 10.876], [-4.376, -3.48, 11.02], [-1.199, -2.824, 11.688], [-5.799, -1.44, 12.099], [-3.004, -5.519, 13.033], [-3.843, -1.34, 12.952], [-9.713, -8.577, 13.337], [-6.324, -5.873, 13.405], [-6.16, -1.912, 14.818], [-2.994, -3.454, 15.144], [-6.076, -9.219, 15.103], [-2.103, -7.024, 16.089], [-7.004, -4.515, 15.985], [-5.452, -6.58, 17.495], [-8.716, -4.302, 18.544], [-5.329, -3.228, 18.469], [-3.203, -0.597, 18.201], [-9.821, -9.504, 17.767]]}, "structure_relaxed_in_r2scan": {"lattice_angstrom": [[-6.769, 0.0, 0.0], [-3.384, -9.573, 0.0], [-2.791, 1.57, 35.761]], "species": ["As", "La", "La", "La", "La", "La", "As", "As", "As", "La", "La", "La", "La", "La", "As", "B", "As", "B", "As", "B", "As", "B", "As", "B", "As", "B", "As", "As", "B", "B", "B", "As", "B", "As", "B", "As", "B", "As", "B", "As", "B", "As", "B", "As", "B", "As", "B", "As", "B", "As", "B", "As", "B", "As", "B", "As", "B", "As", "B", "As", "B", "As", "B", "As", "B", "As", "B", "As", "B", "As", "B", "As", "B", "As", "B", "As", "B", "As", "B", "As", "B", "As", "B", "As", "B", "As", "B", "B", "B", "As", "As", "B", "As", "As", "As", "B", "As", "As", "B", "B", "B", "As", "La", "As", "As", "La", "La", "La", "B", "As", "As", "La", "La", "La", "La", "La", "La", "As", "La", "La", "La", "La", "La"], "cartesian_positions_angstrom": [[-4.971, -9.028, -16.384], [-4.645, -3.355, -14.515], [-7.755, -8.742, -14.952], [-1.647, -1.366, -13.934], [-7.435, -5.42, -13.64], [-4.0, -6.773, -14.446], [-5.592, -1.007, -13.004], [-2.734, -3.847, -12.158], [-6.048, -8.012, -12.518], [-3.455, -8.733, -11.08], [-4.924, -5.577, -10.677], [-6.83, -2.677, -10.777], [-3.382, -1.002, -10.701], [-8.357, -5.969, -9.984], [-5.107, -8.406, -8.548], [-6.689, -4.577, -8.516], [-8.476, -8.568, -8.524], [-0.048, -0.162, -8.528], [-4.962, -3.393, -8.486], [-3.391, -4.726, -8.459], [-1.766, -3.394, -8.451], [-6.758, -9.64, -8.31], [-6.747, -5.938, -6.88], [-8.457, -7.168, -6.859], [-3.387, -5.973, -6.821], [-5.072, -7.178, -6.824], [-6.777, -1.208, -6.773], [-3.365, -1.191, -6.669], [-5.057, -2.354, -6.696], [-1.691, -2.383, -6.666], [-6.77, -4.797, -5.09], [-8.452, -8.35, -5.11], [-3.382, -4.805, -5.075], [-5.076, -8.35, -5.096], [-3.377, 0.031, -5.033], [-5.075, -3.606, -5.074], [-6.766, 0.023, -5.09], [-1.691, -3.614, -5.055], [-5.077, -2.393, -3.384], [-6.769, -5.983, -3.384], [-1.692, -2.393, -3.384], [-3.384, -5.983, -3.384], [-5.077, -7.18, -3.384], [-3.384, -1.197, -3.384], [-8.461, -7.18, -3.384], [-6.769, -1.197, -3.384], [-3.384, 0.0, -1.692], [-5.077, -3.59, -1.692], [-6.769, 0.0, -1.692], [-1.692, -3.59, -1.692], [-3.384, -4.786, -1.692], [-5.077, -8.376, -1.692], [-6.769, -4.786, -1.692], [-8.461, -8.376, -1.692], [-5.077, -7.18, 0.0], [-3.384, -1.197, 0.0], [-8.461, -7.18, 0.0], [-6.769, -1.197, 0.0], [-1.692, -2.393, 0.0], [-3.384, -5.983, 0.0], [-5.077, -2.393, 0.0], [-6.769, -5.983, 0.0], [-3.384, -4.786, 1.692], [-5.077, -8.376, 1.692], [-6.769, -4.786, 1.692], [-8.461, -8.376, 1.692], [-6.769, 0.0, 1.692], [-1.692, -3.59, 1.692], [-3.384, 0.0, 1.692], [-5.077, -3.59, 1.692], [-1.692, -2.393, 3.384], [-3.384, -5.983, 3.384], [-5.077, -2.393, 3.384], [-6.769, -5.983, 3.384], [-8.461, -7.18, 3.384], [-6.769, -1.197, 3.384], [-5.077, -7.18, 3.384], [-3.384, -1.197, 3.384], [-6.786, -0.0, 5.104], [-1.683, -3.589, 5.097], [-3.382, -0.001, 5.071], [-5.078, -3.586, 5.056], [-6.766, -4.784, 5.092], [-8.467, -8.379, 5.071], [-3.377, -4.775, 5.074], [-5.085, -8.37, 5.065], [-5.097, -2.375, 6.707], [-8.449, -7.155, 6.733], [-5.079, -7.154, 6.725], [-3.367, -1.238, 6.756], [-6.775, -5.968, 6.812], [-1.701, -2.431, 6.821], [-3.398, -5.967, 6.784], [-6.781, -1.214, 6.823], [-5.16, -3.512, 8.372], [-3.522, -4.76, 8.455], [-8.334, -8.413, 8.372], [-4.998, -8.324, 8.414], [-3.279, 0.005, 8.322], [-10.067, -9.533, 8.484], [-6.821, -4.773, 8.548], [-1.8, -3.576, 8.611], [-2.962, -6.673, 10.246], [-6.682, -5.704, 10.489], [-6.853, -0.348, 10.634], [-6.575, -8.887, 10.866], [-4.411, -3.738, 11.065], [-1.221, -2.872, 11.669], [-5.786, -1.604, 12.047], [-3.114, -5.707, 13.244], [-3.89, -1.411, 12.922], [-9.68, -8.768, 13.396], [-6.51, -5.948, 13.419], [-6.272, -1.874, 14.816], [-3.052, -3.504, 15.216], [-6.093, -9.224, 15.064], [-1.914, -7.026, 16.291], [-6.96, -4.458, 16.054], [-5.426, -6.565, 17.58], [-8.683, -4.532, 18.661], [-5.203, -3.343, 18.53], [-3.043, -0.713, 18.369], [-9.585, -9.521, 17.912]]}}], "notes_on_the_results": {"notes": ["in cell 1 the two interfaces together are rich in the semiconductor's anions, as the search could choose among a face's endings and add atoms; a real contact with fewer to draw on could have another barrier", "in cell 1 none of the contact's atoms is clear of the semiconductor's, so the Fermi level is the reacted layer's, which needn't be a metal", "at hole barriers under 0.23 eV the Fermi level is inside r²SCAN's own valence band, whose holes may hold the barrier up", "in its cell the two crystals have mixed, so the interface isn't abrupt: the barrier there is that of the mixed layer found, and not of the contact's own crystal and face, and the interface energy includes the heat of that reaction, as far as this thin cell and short search let it go", "the search could add or remove atoms at the chemical potentials given, as if from a reservoir, and the interface energy includes what that gained; had the two crystals been their only source, with pure elements left over, the same cells would give −2.62 J/m², or less if those elements reacted in turn", "in cell 1 the thin contact has sheared, changed its structure or lost its order, as most atoms in its middle have left its crystal's sites, and the interface energy includes what that gained"]}, "run_times": ["structure search with the learned potential PET-MAD, 2 runs (116 to 123 atoms): 620 to 642 s each on 16 vCPUs (AMD EPYC).", "r²SCAN relaxation in our DFT code (123 atoms): 242 s on 16 vCPUs (AMD EPYC).", "r²SCAN single point in our DFT code (123 atoms): 571 s on 16 vCPUs (AMD EPYC)."]}